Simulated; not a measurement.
{"formula": "YPSe2S2", "space_group": "P-1", "property": "Bader charges", "method": {"name": "r²SCAN+rVV10, with Bader's analysis of the density", "program": "our DFT code", "known_error": "In our tests on over 100 crystals, our DFT code's and VASP's mean charges of an element differed by 0.01 e in the median, and by about 0.3 e at most, in perchlorates, where our DFT code's match a calculation with all the electrons."}, "notes": ["A Bader charge is not an oxidation state: in a salt it's usually smaller, and in an alloy it also counts how the atoms share the space.", "Our own script averages the atoms' charges, and gives any maximum of the density on a bond between two like atoms of a non-metal or metalloid to those atoms.", "The remaining notes are on the crystal's structure and ground state.", "The gap in r²SCAN+rVV10 is typically 20 to 30% too narrow, by our tests."], "caution": "The crystal's structure or ground state is in some doubt; see the notes after the results.", "structure": {"cell": {"a": 6.588, "b": 6.807, "c": 7.045, "alpha": 83.43, "beta": 87.92, "gamma": 81.14}, "sites": [["Y", "2i", 0.2125, 0.1965, 0.0688], ["P", "2i", 0.311, 0.7741, 0.7986], ["Se", "2i", 0.0827, 0.047, 0.7298], ["Se", "2i", 0.1228, 0.5377, 0.7613], ["S", "2i", 0.3917, 0.7741, 0.0797], ["S", "2i", 0.4368, 0.2481, 0.3703]], "relaxed_in": "r²SCAN+rVV10", "starting_structure": "a calculated one from the Open Quantum Materials Database"}, "values": {"mean_charges_e": {"Y": 1.99, "P": 1.09, "Se": -0.65, "S": -0.89}, "mean_basin_volumes_Å3": {"Y": 15.1, "P": 12.1, "Se": 32.7, "S": 31.0}}, "ground_state": {"method": "r²SCAN+rVV10", "program": "our DFT code", "energy_above_hull_meV_per_atom": 22, "magnetic_order": "none"}, "notes_on_the_results": {"notes": ["The remaining notes are on the crystal's structure and ground state.", "Another structure of this formula, one from OQMD in space group P-1 too but with its atoms arranged differently, lies 17 meV per atom below the crystal."]}, "run_times": {"this_property": ["Our DFT code, r²SCAN+rVV10 single point with Bader charges (12 atoms, 140 k-points): 17 s on 16 vCPUs (AMD EPYC)."]}}